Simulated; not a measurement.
{"formula": "Sc2ZrN3", "space_group": "P-3m1", "property": "vacancy", "of": {"defect": "Zr vacancy", "charge": 0}, "method": {"name": "r²SCAN supercell, relaxed in a fixed cell", "program": "dft", "known_error": "In 25 pure metals the vacancy's energy was 0.3 eV from the measured one on average and up to 1.1 eV off; no alloy or metallic compound was checked, and of magnetic compounds only two oxides, whose O vacancies were 0.3 and 0.9 eV too high."}, "notes": ["It is in a supercell of 54 atoms that repeats every 9.6 Å.", "In the compound the chemical potential of Zr is at most its element's, and wherever it is lower, the vacancy costs less by as much."], "caution": "Some of these results are doubtful; see the notes after them.", "structure": {"cell": {"a": 3.2, "c": 7.842}, "sites": [["Sc", "2d", "1/3", "2/3", 0.3373], ["Zr", "1a", 0, 0, 0], ["N", "1b", 0, 0, 0.5], ["N", "2d", "1/3", "2/3", 0.8327]], "relaxed_in": "r²SCAN", "starting_structure": "a calculated one from the Open Quantum Materials Database"}, "values": {"formation_energy_with_its_atom_put_in_its_element_eV": 4.03, "the_same_with_no_atom_moved_eV": 5.71, "element_as": "ω-Zr (space group P6/mmm, lower in r²SCAN than its usual form)", "change_of_net_moment_muB": 0.0}, "ground_state": {"method": "r²SCAN", "program": "dft", "energy_above_hull_meV_per_atom": 11, "magnetic_order": "none"}, "notes_on_the_results": {"notes": ["The energy with no atom moved is rough, since it adds the gain by relaxing as found on the relaxation's coarser k-points.", "Relaxing moves the nearest atoms: 6 N by 0.13 Å outwards.", "The final run's finer k-points lowered the vacancy's energy by 0.15 eV, which is included. A learned potential (PET-OMat) gave DFT its first guess, and found no other low minimum by pushing the atoms around this vacancy.", "The remaining notes are on the crystal's structure and ground state.", "The crystal lies 11 meV per atom above another structure of this formula, one from Alexandria in space group Immm."]}, "run_times": {"this_property": ["The learned potential PET-OMat, relaxations of a supercell with a vacancy (53 atoms, 1 defect position): 23 s on 16 vCPUs (AMD EPYC).", "r²SCAN relaxation in a fixed cell, 2 runs (3×3×3 k-mesh, 4 steps): 13 s (54 atoms) and 15 s (53 atoms) on 16 vCPUs (AMD EPYC).", "r²SCAN single point, 3 runs (53 atoms): from 10 s (3×3×3 k-mesh, spin-polarised) to 30 s (6×6×6 k-mesh) on 16 vCPUs (AMD EPYC), summing to 53 s.", "r²SCAN single point, 3 runs: from 6 s (6 atoms, 243 k-points) to 27 s (53 atoms, 3×3×3 k-mesh) on 4 vCPUs (AMD EPYC), summing to 46 s.", "Together these used 31 vCPU-minutes.", "Its runs, timed or not, include those on the perfect crystal, but not any shared ones behind its element's energy."]}}